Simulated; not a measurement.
{"formula": "Ca2NiPt4Si3", "space_group": "P-4m2", "property": "orbital make-up of the electronic states", "method": {"name": "r²SCAN, with Löwdin's projections of the states", "program": "our DFT code", "known_error": "In our tests on 61 crystals, our DFT code and VASP agreed within 0.05 eV on a centre and 1 point on a share nine times in ten, but another choice of orbitals often changes a share by 10 to 60% of itself, and typically moves a centre by 0.1 eV, or by 0.3 for an early metal's d and 0.7 for a metal's p."}, "notes": ["Our DFT code projects the states on free atoms' orbitals, made orthogonal by Löwdin's method, and our own script averages over energy, so counts and shares are approximate.", "A shell's centre is the mean energy of the middle 80% of its filled states, over all its element's atoms, and its marks are the means around their 10% and 90% points. Its count includes its share of the bonds, so a formally empty shell has one too.", "Energies are from the Fermi level, and states are counted down to −12 eV, or −17 for Si 3p. A shell may have gaps between its marks, so its centre is a mean and needn't be a level. Weight in a distant band can pull a mark far out, and the centre too.", "Densities of states are of both spins, and are converged to about 5%, except beside narrow peaks and in dips. Those at the Fermi level are averaged over about 0.1 eV, so beside a steep edge they take in its tail.", "The rest of the states lies in shells that aren't named, such as most elements' outer s, or in no orbital, as between the atoms. Most metals' empty p shells aren't projected on, so their neighbours' counts and shares take in part of that weight.", "The empty d shell of Ca is projected on for the shares, and not for the counts.", "The d shell of Ca is wide enough to take in part of the neighbours' states, so its weight at the Fermi level can be too high.", "These states are calculated without spin–orbit coupling, which would split Pt 5d."], "caution": "The crystal's structure or ground state is in some doubt; see the notes after the results.", "values": {"filled_shells": {"Ni 3d": {"electrons_per_atom": 8.9, "centre_eV": -1.52, "lower_mark_eV": -4.0, "upper_mark_eV": -0.4}, "Pt 5d": {"electrons_per_atom": 9.1, "centre_eV": -4.29, "lower_mark_eV": -6.2, "upper_mark_eV": -2.1}, "Si 3p": {"electrons_per_atom": 3.1, "centre_eV": -4.18, "lower_mark_eV": -6.7, "upper_mark_eV": -0.7}}, "states_at_the_fermi_level_per_eV_per_atom": 0.68, "mean_states_per_eV_per_atom_in_ranges_from_the_fermi_level": {"−1.5 to 0 eV": 0.75, "−0.3 to 0 eV": 0.74, "0 to 0.3 eV": 0.59, "0 to 1.5 eV": 0.43}, "shares_at_the_fermi_level_percent": {"Pt 5d": 28, "Ni 3d": 24, "Si 3p": 24, "Ca 3d": 10, "the rest": 13}, "states_at_the_fermi_level_per_eV_per_atom_of_its_element": {"Ca 3d": 0.35, "Ni 3d": 1.64, "Pt 5d": 0.48, "Si 3p": 0.54}}, "structure": {"cell": {"a": 4.139, "c": 10.023}, "sites": [["Ca", "2g", 0, 0.5, 0.2409], ["Ni", "1a", 0, 0, 0], ["Pt", "1c", 0.5, 0.5, 0.5], ["Pt", "1d", 0, 0, 0.5], ["Pt", "2g", 0, 0.5, 0.8658], ["Si", "1b", 0.5, 0.5, 0], ["Si", "2g", 0, 0.5, 0.6326]], "relaxed_in": "r²SCAN", "starting_structure": "a calculated one from the Alexandria database"}, "ground_state": {"method": "r²SCAN", "program": "our DFT code", "energy_above_hull_meV_per_atom": 76, "magnetic_order": "ferromagnetic", "kind_of_order_is_decided_in_this_method": false}, "notes_on_the_results": {"notes": ["Within 1.5 eV of the Fermi level the density of states, per eV and atom and averaged over about 0.1 eV, is highest (1.14) at −1.15 eV. It stays above half of that from −1.88 to −0.48 eV, which reaches beyond those 1.5 eV. Within 1.5 eV of the Fermi level it is lowest (0.34) at +0.90 eV.", "The remaining notes are on the crystal's structure and ground state.", "The magnetic order is undecided, since the lowest states are too close to rank with confidence. DFT often gives a metal weak moments that the real one lacks, so this one's may not be real."]}, "run_times": {"this_property": ["Our DFT code, r²SCAN single point with density of states, 2 runs (10 atoms, 324 k-points, 1,792-point k-mesh for the density of states, spin-polarised): 62 to 64 s each on 16 vCPUs (AMD EPYC).", "Of these, the runs added for the analysis of the shells (methods run: r²SCAN) used 17 vCPU-minutes.", "Of these, the runs added for the analysis of the Fermi level (methods run: r²SCAN) used 17 vCPU-minutes.", "A calculation may also rest on runs that weren't added for it."]}}